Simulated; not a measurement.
{"formula": "Cu2CdSiTe4", "space_group": "I-42m", "property": "a calculation that gave no result", "of": {"calculation": "band gap's change with temperature"}, "method": {"name": "the non-adiabatic theory of Allen, Heine and Cardona, with r²SCAN's electrons and harmonic phonons from displaced atoms in a supercell", "program": "dft"}, "notes": ["The remaining notes are on the crystal's structure and ground state.", "r²SCAN+rVV10 puts Cu's and Ag's filled d levels too high, so such a compound's gap is typically 0.6 to 1.1 eV too narrow, and can close.", "With spin–orbit coupling a gap in r²SCAN+rVV10 is usually too narrow, so it needn't be nearer the real one than the gap without."], "structure": {"cell": {"a": 6.117, "c": 11.784}, "sites": [["Cu", "4d", 0, 0.5, 0.25], ["Cd", "2a", 0, 0, 0], ["Si", "2b", 0, 0, 0.5], ["Te", "8i", 0.2299, 0.2299, 0.3651]], "relaxed_in": "r²SCAN+rVV10", "starting_structure": "a calculated one from the Materials Project"}, "ground_state": {"method": "r²SCAN+rVV10", "program": "dft", "energy_above_hull_meV_per_atom": 6, "magnetic_order": "none"}, "notes_on_the_results": {"notes": ["The long polar waves need the crystal's Born charges, which couldn't be had. The response to a field didn't converge with the k-points."]}, "run_times": {"this_calculation": ["r²SCAN single point (8 atoms, 200 k-points): 26 s on 4 vCPUs (AMD EPYC).", "r²SCAN DFPT permittivity and Born charges with their ground state (8 atoms, 200 k-points, 800-point k-mesh for the field's response in a reduced basis): 5.6 min on 16 vCPUs (AMD EPYC).", "r²SCAN DFPT permittivity and Born charges with their ground state (8 atoms, 800 k-points, 1,920-point k-mesh for the field's response in a reduced basis): 10 min on 32 vCPUs (AMD EPYC).", "The learned potential PET-OMAD, relaxation, and quasi-harmonic phonons in supercells (8-atom unit cell): 77 s on 4 vCPUs (Intel Xeon).", "r²SCAN+rVV10 single point, 7 runs (8 atoms, 200 k-points): 38 to 54 s each on 4 vCPUs, summing to 5.0 min.", "r²SCAN+rVV10 single point with band energies, 7 runs (8 atoms, 5×5×5 k-mesh): from 39 s (bands at 31 k-points) to 58 s (bands at 37 k-points) on 4 vCPUs (AMD EPYC), summing to 5.7 min.", "The learned potential PET-MAD, relaxation, and quasi-harmonic phonons in supercells (8-atom unit cell): 3.2 min on 4 vCPUs (AMD EPYC).", "Together these used 8.0 vCPU-hours."]}}